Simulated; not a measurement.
{"formula": "BaUO2(PO4)F", "space_group": "P2_1/c", "property": "lattice thermal conductivity", "of": {"temperature_K": 600}, "method": {"name": "the phonons' Boltzmann equation with three-phonon, four-phonon and isotope scattering, and wave-like tunnelling between branches, on forces from r²SCAN", "program": "The DFT code, phono3py 4.13 and FourPhonon 1.3, with our own scripts for the force constants", "known_error": "In our tests near 300 K, some in PBEsol, crystals that were too anharmonic for this method or had imaginary modes came out at 0.3 to 4 times the measured value."}, "notes": ["Wavevectors q are in the reciprocal axes of the conventional cell.", "The vibrations are calculated without spin–orbit coupling, which can shift them with such heavy atoms.", "The remaining notes are on the crystal's structure and ground state.", "Where empty 5f levels set the gap, that in r²SCAN can be far narrower than a hybrid functional's, and we haven't tested it against measurement.", "With spin–orbit coupling a gap in r²SCAN is usually too narrow, so it needn't be nearer the real one than the gap without."], "caution": "Some of these results are doubtful; see the notes after them.", "values": {"conductivity_W_per_m_K": null}, "structure": {"cell": {"a": 6.679, "b": 8.315, "c": 10.913, "beta": 92.6}, "sites": [["Ba", "4e", 0.1678, 0.2299, 0.4917], ["U", "4e", 0.393, 0.6153, 0.2634], ["P", "4e", 0.0908, 0.5378, 0.7338], ["O", "4e", 0.0464, 0.5371, 0.8686], ["O", "4e", 0.0942, 0.5139, 0.3484], ["O", "4e", 0.1483, 0.7075, 0.6893], ["O", "4e", 0.2607, 0.0829, 0.208], ["O", "4e", 0.3867, 0.5264, 0.1139], ["O", "4e", 0.4225, 0.706, 0.4116], ["F", "4e", 0.4424, 0.1586, 0.8225]], "relaxed_in": "r²SCAN", "starting_structure": "a measured one from the Crystallography Open Database"}, "ground_state": {"method": "r²SCAN", "program": "dft", "energy_above_hull_meV_per_atom": 0, "magnetic_order": "none"}, "notes_on_the_results": {"notes": ["The conductivity isn't settled, since at 600 K the calculated widths of its phonons are on average 9.6% of their frequencies, and we trust this perturbation theory only up to 8%. Without four-phonon scattering, whose calculated rates are unsure once they are so high, the mean width would be 5.7%. The fitted force constants give no imaginary phonon.", "The solution itself came to 0.72 W/(m K), as a mean over directions. That and the figures below may be far off, and count as no values. In our tests, crystals that were too anharmonic mostly came out at 0.4 to 0.9 times their measured conductivities, but CuI at 4 times. The force constants were fitted to the forces in 70 randomly displaced supercells, with Born charges found by perturbation theory with r²SCAN.", "By direction, the solution came to 0.80 W/(m K) along a, 0.80 along b and 0.55 along c.", "The heat capacity is 2.46 MJ/(m³ K). In displacements as large as classical thermal motion's, the cubic forces are 21% of the harmonic ones. The strongest bonds set that figure, which says little of a loosely held atom. Over all the modes, most of which carry little heat, the phonons' widths are on average 9.6% of their frequencies, and would be 5.7% without four-phonon scattering. Four-phonon collisions make 33% of the scattering of those that carry the heat.", "Half of the heat is carried by phonons below 43 cm⁻¹, and nine tenths below 531, in a spectrum that reaches 1142 and whose widest gap runs from 608 to 810. Half is carried by free paths of over 2.1 nm, in modes that hold 0.85% of the heat capacity. Half is carried by phonons that are faster than 1.7 km/s, and half by those that live longer than 1.3 ps. These medians follow whichever modes still carry the heat, so more scattering can raise them.", "By frequency, in steps of 100 cm⁻¹ from zero, the shares of the heat are 71, 7, 6, 3, 3, 2, 0, 0, 1 and 3%, with 3% above 1000. By branch, counted from the lowest at each wavevector, the first 6 carry 20, 21, 9, 3, 3 and 3%, and the other 114 together 41%.", "These are the 8 modes with the largest shares of the heat on this mesh of 105 wavevectors, each with its number of equivalent wavevectors, its frequency, speed and lifetime, and their joint share: branch 2 at q = (0, 1/5, 0), ×2, 23 cm⁻¹, 2.6 km/s, 7.2 ps, 4.2%; branch 3 at q = (0, 1/5, 0), ×2, 33 cm⁻¹, 3.7 km/s, 3.5 ps, 4.0%; branch 2 at q = (1/7, 1/5, 0), ×4, 24 cm⁻¹, 2.0 km/s, 5.5 ps, 3.1%; branch 2 at q = (1/7, 0, 0), ×2, 20 cm⁻¹, 2.7 km/s, 5.1 ps, 2.7%; branch 1 at q = (1/7, 0, 0), ×2, 15 cm⁻¹, 2.0 km/s, 9.1 ps, 2.6%; branch 1 at q = (0, 1/5, 1/3), ×4, 27 cm⁻¹, 1.8 km/s, 4.6 ps, 2.6%; branch 1 at q = (0, 0, 1/3), ×2, 20 cm⁻¹, 1.8 km/s, 6.4 ps, 2.6%; branch 2 at q = (0, 1/5, 1/3), ×4, 29 cm⁻¹, 2.1 km/s, 3.2 ps, 2.4%. The modes nearest Γ also stand for the longer waves that the mesh misses, so their shares, and those of the lowest frequencies, depend on the mesh. The four-phonon rates are sampled at random, so the lifetime and share of a mode that is scattered mostly that way can be far off.", "It would be 28% higher without four-phonon scattering, the same with one isotope of each element, and the same by relaxation times. Tunnelling between modes gives 63% of it, or 0.45 W/(m K), which is left out of the shares of the heat above. Our own correction for the longest sound waves, which phono3py's mesh samples poorly, gives 6% of the conductivity. In grains of 100 nm, whose walls scatter every phonon, it is 0.70 W/(m K), or 97% as much. That includes 0.45 W/(m K) of tunnelling, which was calculated again with the walls' scattering added to the modes' widths. Of the heat in those grains, tunnelling aside, half is carried below 46 cm⁻¹ and nine tenths below 561, and the lowest three branches carry 48%. With tunnelling, the conductivity within such a grain is 0.79 W/(m K) along a, 0.78 along b and 0.54 along c. Tunnelling isn't calculated again for the mean values without four-phonon scattering and with one isotope of each element, but is held at 0.45 W/(m K).", "By the fitted force constants, the lowest optical mode at Γ is 32 cm⁻¹, with 61% of its kinetic energy on Ba, 19% on U and 16% on O; and the lowest mode of the waves that double the cell, at q = (1/2, 0, 1/2), is 25 cm⁻¹, with 58% of its kinetic energy on Ba, 19% on O and 19% on U. Under 40 cm⁻¹ the fit can be off by tens of cm⁻¹, and can hide a weak instability. A mode can be low because its atoms are heavy, so these shares needn't show which atom is held most loosely.", "At 600 K its phonons are strongly damped. Heat then also shifts their frequencies, which is left out, and can change the value by a third or more.", "A separate calculation of its harmonic spectrum, by frozen waves, found no imaginary mode at its own wavevectors.", "The remaining notes are on the crystal's structure and ground state.", "The ground state's band edges weren't searched for again with spin–orbit coupling, so its gap with that may be too wide."]}, "run_times": {"this_property": ["Drawing of randomly displaced supercells: 6 s on 4 vCPUs (AMD EPYC).", "r²SCAN single point, 74 runs: from 11 s (120 atoms, 2 k-points) to 2.2 min (200 atoms, 4 k-points) on 16 vCPUs, summing to 57 min.", "r²SCAN DFPT permittivity and Born charges with their ground state (40 atoms, 24 k-points, 96-point k-mesh for the field's response in a reduced basis): 15 min on 16 vCPUs (Intel Xeon).", "phono3py and FourPhonon, phonon Boltzmann transport with three-phonon scattering and randomly sampled four-phonon processes, after a fit of force constants to given forces (40 atoms, 105 three-phonon q-points): 16 min on 16 vCPUs (AMD EPYC).", "Together these used 24 vCPU-hours."]}}